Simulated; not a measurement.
{"formula": "CaIn2I4", "space_group": "C2/m", "property": "refractive index and optical absorption", "method": {"name": "r²SCAN+rVV10 by independent particles, moved to HSE06's gap, without excitons, local fields, phonons or spin–orbit coupling", "program": "dft", "known_error": "In our tests on 54 crystals with direct gaps over 1.2 eV, it missed the refractive index measured below the gap by 3% on average, while Abbe numbers were about a quarter too high, and absorption near the edge was often only half the measured."}, "notes": ["If p, d or f levels of I form a band edge, spin–orbit coupling mixes them, which can shrink the spread between polarisations.", "The onsets share the error of HSE06's gap. In our tests on 31 oxides and halides of Zn, Cd, Ga, In, Ge, Sn or Sb, HSE06's gap was nearly always narrower than the measured one, by 0.55 eV on average.", "Coordinates of k are in the reciprocal axes of the conventional cell.", "The remaining notes are on the crystal's structure and ground state.", "The gap of a halide in r²SCAN+rVV10 is typically 25 to 35% too narrow, by our tests."], "caution": "Some of these results are doubtful; see the notes after them.", "structure": {"cell": {"a": 14.932, "b": 4.579, "c": 10.129, "beta": 127.13}, "sites": [["Ca", "2a", 0, 0, 0], ["In", "4i", 0.4096, 0, 0.3022], ["I", "4i", 0.0872, 0, 0.3643], ["I", "4i", 0.3301, 0, 0.922]], "relaxed_in": "r²SCAN+rVV10", "starting_structure": "a calculated one from the Alexandria database"}, "values": {"refractive_index_at_long_wavelengths": 2.34, "electronic_permittivity": 5.48, "refractive_index_at_589_nm": 2.54, "refractive_index_at_589_nm_by_polarisation": {"at 5° from a": 2.44, "along b": 2.44, "nearly perpendicular to the ab plane": 2.73}, "birefringence_at_long_wavelengths": 0.162, "birefringence_at_589_nm": 0.29, "abbe_number": 7.9, "onset_of_direct_absorption_at_1_per_μm_eV": 3.04, "onset_above_band_gap_eV": 0.17, "onset_of_direct_absorption_at_10_per_μm_eV": 3.16, "direct_absorption_at_589_nm_per_μm": 0, "efficiency_of_an_ideal_solar_cell_0.5_μm_thick_by_direct_absorption_percent": 3.8}, "ground_state": {"method": "r²SCAN+rVV10", "program": "dft", "energy_above_hull_meV_per_atom": 33, "magnetic_order": "none"}, "notes_on_the_results": {"notes": ["Every transition is moved up by 0.33 eV, which makes the least direct gap 3.04 eV, as in HSE06. The band gap in HSE06 is 2.86 eV, and without phonons nothing is absorbed between the two.", "The transition across r²SCAN+rVV10's least direct gap, at a point near k = (0.38, 0, −0.38), is allowed: its Kane energy 2|p|²/m is 1.51 eV, as a mean over polarisations.", "Some polarisation reaches 1 per μm at 3.04 eV, and at 3.31 eV all of them do, a spread of 0.28 eV. The first polarisation lies nearly perpendicular to the ab plane and the last along b, 90° apart.", "Up to 10 eV, the mean ε₂, smoothed by 0.1 eV, has peaks of 5.3 at 3.6 eV and 11 at 4.9 eV.", "Sunlight (AM1.5G) offers 2.6 mA/cm² above the band gap of 2.86 eV, of which a film 500 nm thick on a mirror, with no reflection at its front, absorbs 1.6 by direct transitions. With only the radiative loss of a perfect absorber with that gap, a film's efficiency would be 3.8%.", "Spin–orbit coupling, which is left out, narrows the least direct gap by 0.08 eV, and may move the onsets by as much.", "The remaining notes are on the crystal's structure and ground state.", "The crystal's strongest bonds, judged by their lengths, formed layers before its relaxation, and now form a three-dimensional network."]}, "run_times": {"this_property": ["HSE06 single point with band energies (7 atoms, 45 k-points, bands at 8 k-points): 26 s on 16 vCPUs (Intel Xeon).", "r²SCAN+rVV10 single point with independent-particle optics (7 atoms, 72 k-points, 36-point k-mesh for the optics, 104 bands, k·p interpolation between the k-points): 90 s on 4 vCPUs (Intel Xeon).", "r²SCAN+rVV10 single point with independent-particle optics (7 atoms, 72 k-points, 1 k-point for the optics, 24 empty bands): 41 s on 4 vCPUs (Intel Xeon).", "Together these used 16 vCPU-minutes."]}}